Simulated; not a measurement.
{"formula": "V6MnFe", "space_group": "P4/mmm", "property": "electric field gradients and quadrupole couplings", "method": {"name": "r²SCAN", "program": "dft", "known_error": "In our tests on 74 crystals, none a known magnet or with a U, 83 quadrupole couplings lay typically 10% from the measured ones, but small ones can be far off, and in four salts with nearly degenerate d orbitals Fe's Mössbauer splittings were mostly 1.6 to 3 times too large."}, "notes": ["The gradients are for atoms at rest. Vzz is the tensor's principal value of largest size. A coupling is the size of eQVzz/h, for the isotope's tabulated quadrupole moment Q (Stone, IAEA, INDC(NDS)-0833, 2021). A site's number counts its element's sites in the structure's order.", "The gradients are those of the magnetic state, whose order, uneven filling of the orbitals or slight distortion can give a site a gradient or an asymmetry that the structure's symmetry forbids. Where it makes a site's atoms differ, the largest is given. An NQR line leaves out the hyperfine field of that order, which would split it.", "The remaining notes are on the crystal's structure and ground state.", "r²SCAN puts the magnetic metals Cr, Fe and Co too low in energy beside many of their compounds, so one that has been made can seem unstable, most of all where that element is among its competing phases.", "r²SCAN can give a metal moments that are too large, or that the real one lacks, and can choose the wrong order."], "caution": "Some of these results are doubtful; see the notes after them.", "structure": {"cell": {"a": 4.157, "c": 5.88}, "sites": [["V", "1a", 0, 0, 0], ["V", "1d", 0.5, 0.5, 0.5], ["V", "4i", 0, 0.5, 0.2506], ["Mn", "1b", 0, 0, 0.5], ["Fe", "1c", 0.5, 0.5, 0]], "relaxed_in": "r²SCAN", "starting_structure": "a calculated one from the Open Quantum Materials Database"}, "values": {"sites": {"V1": {"Vzz_1e21_V_per_m2": -1.34, "asymmetry": 0.0, "Vzz_axis": "along c", "isotope": "51V", "quadrupole_coupling_size_MHz": 1.68, "highest_NQR_line_MHz": 0.36}, "V2": {"Vzz_1e21_V_per_m2": 1.33, "asymmetry": 0.0, "Vzz_axis": "along c", "isotope": "51V", "quadrupole_coupling_size_MHz": 1.67, "highest_NQR_line_MHz": 0.359}, "V3": {"Vzz_1e21_V_per_m2": -0.18, "asymmetry": 0.9, "Vzz_axis": "at right angles to c", "isotope": "51V", "quadrupole_coupling_size_MHz": 0.224, "highest_NQR_line_MHz": 0.044}, "Mn": {"Vzz_1e21_V_per_m2": -0.17, "asymmetry": 0.0, "isotope": "55Mn", "quadrupole_coupling_size_MHz": 1.33, "highest_NQR_line_MHz": 0.398}, "Fe": {"Vzz_1e21_V_per_m2": 0.24, "asymmetry": 0.0}}}, "ground_state": {"method": "r²SCAN", "program": "dft", "energy_above_hull_meV_per_atom": 32, "magnetic_order": "ferrimagnetic"}, "notes_on_the_results": {"notes": ["By Löwdin's projections, V1's d orbitals hold 4.12 electrons, and dxy + dx²−y² − (dxz + dyz)/2 − dz² is 0.00, with z along the axis of Vzz; V2's d orbitals hold 4.12 electrons, and dxy + dx²−y² − (dxz + dyz)/2 − dz² is 0.00, with z along the axis of Vzz; V3's d orbitals hold 4.00 electrons, and dxy + dx²−y² − (dxz + dyz)/2 − dz² is −0.03, with z along the axis of Vzz. These counts move charge from anions to cations, so they compare only between sites with like neighbours, and to about 0.03 electron. A positive imbalance makes Vzz more positive, but uneven p orbitals, which aren't counted, often outweigh it.", "At Mn and Fe, a coarser mesh of k-points may change the gradient by up to a quarter, or by 0.04 × 10²¹ V/m² where it is small.", "Where the asymmetry is near 1, Vzz's sign and axis say little."]}, "run_times": {"this_property": ["r²SCAN single point with electric field gradients, 2 runs (8 atoms, spin-polarised): 39 s (1,792 k-points) and 82 s (3,920 k-points) on 16 vCPUs (AMD EPYC).", "r²SCAN single point (8 atoms, 864 k-points, spin-polarised): 88 s on 4 vCPUs (AMD EPYC).", "Together these used 38 vCPU-minutes."]}}